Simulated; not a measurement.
{"formula": "V2Co9Ni", "space_group": "P4/mmm", "property": "Bader charges", "method": {"name": "r²SCAN, with Bader's analysis of the density", "program": "our DFT code", "known_error": "In our tests on over 100 crystals, our DFT code's and VASP's mean charges of an element differed by 0.01 e in the median, and by about 0.3 e at most, in perchlorates, where our DFT code's match a calculation with all the electrons."}, "notes": ["Sites are numbered by element in the order of the structure's list, and are given only where an element's atoms differ by 0.05 e or more.", "A Bader charge is not an oxidation state: in a salt it's usually smaller, and in an alloy it also counts how the atoms share the space.", "Our own script averages the atoms' charges, and gives any maximum of the density on a bond between two like atoms of a non-metal or metalloid to those atoms.", "Electrons between the atoms, as in an electride, count as an atom's unless the density has a maximum there.", "The remaining notes are on the crystal's structure and ground state.", "r²SCAN puts the magnetic metals Cr, Fe and Co too low in energy beside many of their compounds, so one that has been made can seem unstable, most of all where that element is among its competing phases.", "r²SCAN can give a metal moments that are too large, or that the real one lacks, and can choose the wrong order."], "structure": {"cell": {"a": 3.505, "c": 10.6}, "sites": [["V", "2g", 0, 0, 0.3355], ["Co", "1c", 0.5, 0.5, 0], ["Co", "2e", 0, 0.5, 0.5], ["Co", "2h", 0.5, 0.5, 0.3329], ["Co", "4i", 0, 0.5, 0.162], ["Ni", "1a", 0, 0, 0]], "relaxed_in": "r²SCAN", "starting_structure": "a calculated one from the Alexandria database"}, "values": {"mean_charges_e": {"V": 1.08, "Co": -0.22, "Ni": -0.18}, "charges_of_unlike_sites_e": {"Co1": 0.06, "Co2": -0.39, "Co3": -0.38, "Co4": -0.13}, "mean_basin_volumes_Å3": {"V": 9.1, "Co": 11.3, "Ni": 10.7}}, "ground_state": {"method": "r²SCAN", "program": "our DFT code", "energy_above_hull_meV_per_atom": 64, "magnetic_order": "ferrimagnetic"}, "run_times": {"this_property": ["Our DFT code, r²SCAN single point with Bader charges (12 atoms, 726 k-points, spin-polarised): 38 s on 16 vCPUs (AMD EPYC)."]}}